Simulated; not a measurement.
{"formula": "Ce2PtSi2", "space_group": "C2/m", "property": "relaxed structure and formation energy", "method": {"name": "r²SCAN", "program": "dft", "known_error": "On alloys and other crystals with few anions or none in our tests, it missed measured formation enthalpies by 0.05 eV per atom and volumes by 1.5% on average. Its competing phases and elements may have used any of our builds. Put on one zero, their energies agreed within 0.13 meV per atom in nine of ten, but about one magnetic run in fifty ended in another state."}, "notes": ["A learned potential took the relaxation's first steps, and DFT finished it. No distortion of lower symmetry was looked for, except any that an order of spins or orbitals brings, so the crystal may be unstable against one.", "The values with spin–orbit coupling rest on a further run, with no atom moved and the spins started along c. All the others leave it out.", "The hull is built from a list of measured and predicted phases of these elements, in the same method. Most of those were relaxed by a learned potential and then loosely by DFT, which in a few left the potential's cell as it was.", "In our tests the cohesive energies of 22 transition metals missed by 0.4 eV per atom on average, and a compound carries its elements' errors in proportion.", "The states at the Fermi level are averaged over about 0.1 eV.", "A label such as Ce1 counts that element's sites, in the structure's order.", "The formation energy is relative to fcc Ce, fcc Pt and diamond Si.", "Our list of phases has no other structure of this formula, so none was compared.", "r²SCAN leaves the 4f electron of trivalent Ce at the Fermi level, which can make an insulator a metal. A partly filled 4f shell has several states in r²SCAN, and a calculation can end in one that is up to 0.1 eV per atom above the lowest.", "r²SCAN can give a metal moments that are too large, or that the real one lacks, and can choose the wrong order.", "The moment on Ce is the spin alone, without the orbital moment, which opposes the spin and is usually larger."], "caution": "Some of these results are doubtful; see the notes after them.", "values": {"formation_energy_eV_per_atom": -1.023, "energy_above_hull_meV_per_atom": 5, "cohesive_energy_eV_per_atom": 5.62, "band_gap_eV": 0.0, "states_at_fermi_level_per_eV_per_atom": 0.88, "unenhanced_sommerfeld_coefficient_mJ_per_K2_per_mol_of_atoms": 2.07, "density_g_per_cm3": 7.82, "volume_Å3_per_atom": 22.56, "magnetic_order": "ferromagnetic", "kind_of_order_is_decided_in_this_method": false, "net_moment_μB_per_formula_unit": 2.19, "formation_energy_with_spin_orbit_eV_per_atom": -1.019, "band_gap_with_spin_orbit_eV": 0.0, "states_at_fermi_level_with_spin_orbit_per_eV_per_atom": 0.94, "dimensions_of_bonding": 3, "is_polar": false, "nearest_neighbours_Å": {"Si–Si": 2.37, "Pt–Si": 2.45, "Ce–Pt": 3.05, "Ce–Si": 3.06}, "neighbours": {"Ce1": "7 Si at 3.12 to 3.28 Å, 4 Pt (1 at 3.16, 2 at 3.21 and 1 at 3.22 Å) and 1 Ce at 3.90 Å", "Ce2": "2 Pt at 3.05 Å, 6 Si at 3.06 to 3.24 Å and 4 Ce (2 at 3.51, 1 at 3.83 and 1 at 3.90 Å)", "Pt": "3 Si (2 at 2.45 and 1 at 2.50 Å) and 6 Ce at 3.05 to 3.22 Å", "Si1": "1 Si at 2.37 Å, 2 Pt at 2.45 Å and 6 Ce at 3.06 to 3.28 Å", "Si2": "1 Si at 2.45 Å, 1 Pt at 2.50 Å (Si–Si–Pt 112°) and 7 Ce (2 at 3.11, 2 at 3.12 and 3 at 3.24 Å)"}, "lowest_mixture_of_other_formulas": [{"formula": "Ce2PtSi3", "space_group": "P6/mmm", "share_of_atoms": 0.654, "formation_energy_eV_per_atom": -1.058, "structure_is_by_analogy": true}, {"formula": "CePt", "space_group": "Cmcm", "share_of_atoms": 0.182, "formation_energy_eV_per_atom": -1.208, "structure_is_from": "the Materials Project"}, {"formula": "Ce5Si4", "space_group": "P4_12_12", "share_of_atoms": 0.164, "formation_energy_eV_per_atom": -0.711, "structure_is_from": "the Materials Project"}], "energy_above_that_mixture_meV_per_atom": 5}, "structure": {"cell": {"a": 10.996, "b": 4.267, "c": 11.235, "beta": 121.15}, "sites": [["Ce", "4i", 0.0675, 0, 0.3538], ["Ce", "4i", 0.2031, 0, 0.0942], ["Pt", "4i", 0.2401, 0, 0.6892], ["Si", "4i", 0.3779, 0, 0.4126], ["Si", "4i", 0.4927, 0, 0.8874]], "relaxed_in": "r²SCAN", "before_relaxation": {"source": "a calculated one from the Alexandria database", "space_group": "C2/m", "cell": {"a": 10.791, "b": 4.2, "c": 10.642, "beta": 118.82}, "sites": [["Ce", "4i", 0.075, 0, 0.3563], ["Ce", "4i", 0.2101, 0, 0.0725], ["Pt", "4i", 0.2345, 0, 0.6983], ["Si", "4i", 0.3821, 0, 0.4073], ["Si", "4i", 0.4862, 0, 0.8809]]}}, "notes_on_the_results": {"notes": ["The magnetic order is undecided, since the lowest states are too close to rank with confidence."]}, "run_times": {"relaxation_and_ground_state": ["The learned potential PET-MAD, first guess at the structure, which DFT may not use (10 atoms): 11 s on 4 vCPUs (AMD EPYC).", "r²SCAN single point, 2 runs (10 atoms): 18 s (192 k-points, light settings) and 19 s (60 k-points, spin-polarised) on 4 vCPUs (Intel Xeon).", "r²SCAN single point, 11 runs (spin-polarised): from 30 s (20 atoms, 96 k-points, light settings) to 2.8 min (40 atoms, 48 k-points, light settings) on 16 vCPUs, summing to 14 min.", "r²SCAN relaxation, 4 runs (10 atoms, spin-polarised): from 9.9 min (240 k-points, 11 steps) to 24 min (512 k-points, 7 steps) on 16 vCPUs (Intel Xeon), summing to 60 min.", "r²SCAN single point, 24 runs (spin-polarised): from 55 s (10 atoms, 162 k-points, light settings) to 8.0 min (10 atoms, 512 k-points) on 16 vCPUs, summing to 75 min.", "r²SCAN relaxation (20 atoms, 256 k-points, spin-polarised, 5 steps): 2.9 min on 16 vCPUs (Intel Xeon).", "r²SCAN single point with band energies (10 atoms, 512 k-points, bands at 283 k-points, spin-polarised): 8.8 min on 16 vCPUs (Intel Xeon).", "r²SCAN single point with density of states (10 atoms, 100 k-points, 800-point k-mesh for the density of states, spin-polarised): 2.5 min on 16 vCPUs (Intel Xeon).", "r²SCAN+SOC single point with density of states (10 atoms, 100 k-points, 800-point k-mesh for the density of states): 1.9 min on 16 vCPUs (Intel Xeon).", "Together these used 44 vCPU-hours."]}}